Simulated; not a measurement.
{"formula": "SrCaZnSbAs", "space_group": "Cmc2_1", "property": "Seebeck coefficient against doping and temperature", "of": {"carriers": "electrons"}, "method": {"name": "Boltzmann equation at a constant relaxation time, on HSE06's bands with spin–orbit coupling, as our own script fitted them to its levels and r²SCAN's", "program": "The DFT code and BoltzTraP2 26.3.1", "known_error": "In our tests on 16 doped crystals with gaps under 1 eV in r²SCAN, it missed 66 measured coefficients by 20 μV/K in the median, and nine in ten by under 70. Our checks add no k-points between the lines that a note describes, so a value can occasionally be off by several times what they show, above all where many bands cross near an edge, as in a supercell."}, "notes": ["Each mass is that of one parabolic band with as many electrons and the same conductivity or Seebeck coefficient. Those are of the electrons alone, and count the undoped crystal's own among them.", "The values without an axis are for grains of all orientations side by side.", "While one sign of carrier conducts, the coefficient depends on how the relaxation time changes with energy, and not on its length. The second set of values has scattering in proportion to the density of states, which in doped crystals missed measurements by more, nearly always falling short, and sometimes had the wrong sign.", "Doping only moves the Fermi level in the static crystal's bands, which is crude at 10²¹ per cm³. Phonon drag and polarons are left out, and whether the crystal can be so doped or so heated isn't calculated.", "The remaining notes are on the crystal's structure and ground state.", "Without spin–orbit coupling, a narrow gap in r²SCAN+rVV10 of a compound of Sb, Te, Hg or Tl can be too wide as well as too narrow.", "With spin–orbit coupling a gap in r²SCAN+rVV10 is usually too narrow, so it needn't be nearer the real one than the gap without."], "caution": "Some of these results are doubtful; see the notes after them.", "values": {"net_doping_per_cm3": [1e+18, 1e+19, 1e+20, 1e+21], "seebeck_coefficient_microvolt_per_K": {"300 K": [-388, -199, -61, null], "600 K": [-478, -284, -115, null], "900 K": [-503, -339, -161, null]}, "seebeck_coefficient_with_scattering_by_density_of_states_microvolt_per_K": {"300 K": [-343, -157, -35, null], "600 K": [-428, -234, -71, null], "900 K": [-437, -280, -101, null]}, "seebeck_coefficient_by_axis_microvolt_per_K": {"a": {"300 K": [-388, -198, -61, null], "600 K": [-478, -283, -114, null], "900 K": [-514, -337, -158, null]}, "b": {"300 K": [-388, -198, -60, null], "600 K": [-476, -281, -110, null], "900 K": [-458, -335, -156, null]}, "c": {"300 K": [-390, -200, -64, null], "600 K": [-484, -289, -123, null], "900 K": [-483, -353, -179, null]}}, "conductivity_over_relaxation_time_1e18_per_ohm_m_s": {"300 K": [0.091, 0.9, 8.3, null], "600 K": [0.086, 0.86, 8.0, null], "900 K": [0.085, 0.8, 7.5, null]}, "conductivity_over_relaxation_time_by_axis_1e18_per_ohm_m_s": {"a": {"300 K": [0.2, 2.0, 19, null], "600 K": [0.19, 1.9, 18, null], "900 K": [0.19, 1.8, 17, null]}, "b": {"300 K": [0.03, 0.3, 2.7, null], "600 K": [0.028, 0.28, 2.6, null], "900 K": [0.028, 0.26, 2.4, null]}, "c": {"300 K": [0.039, 0.38, 3.6, null], "600 K": [0.037, 0.37, 3.6, null], "900 K": [0.039, 0.36, 3.5, null]}}, "undoped_seebeck_coefficient_microvolt_per_K": {"600 K": -45, "900 K": -51}, "undoped_seebeck_coefficient_with_scattering_by_density_of_states_microvolt_per_K": {"600 K": 163, "900 K": 33}, "undoped_seebeck_coefficient_by_axis_microvolt_per_K": {"a": {"600 K": -273, "900 K": -234}, "b": {"600 K": 314, "900 K": 247}, "c": {"600 K": 291, "900 K": 195}}, "undoped_conductivity_over_relaxation_time_1e18_per_ohm_m_s": {"600 K": 0.00091, "900 K": 0.025}, "undoped_conductivity_over_relaxation_time_by_axis_1e18_per_ohm_m_s": {"a": {"600 K": 0.0017, "900 K": 0.045}, "b": {"600 K": 0.00047, "900 K": 0.013}, "c": {"600 K": 0.00061, "900 K": 0.017}}, "undoped_carriers_of_each_sign_per_cm3": {"600 K": 5400000000000000.0, "900 K": 1.7e+17}, "fermi_level_above_the_conduction_band_bottom_eV": {"300 K": [-0.05, 0.02, 0.17, null], "600 K": [-0.16, -0.03, 0.15, null], "900 K": [-0.29, -0.11, 0.12, null]}, "conductivity_mass_in_electron_masses": {"300 K": [0.31, 0.31, 0.34, null], "600 K": [0.33, 0.33, 0.35, null], "900 K": [0.35, 0.35, 0.38, null]}, "seebeck_mass_in_electron_masses": {"300 K": [0.44, 0.44, 0.45, null], "600 K": [0.45, 0.45, 0.46, null], "900 K": [0.46, 0.47, 0.49, null]}, "highest_power_factor_over_relaxation_time_1e10_W_per_m_K2_s": {"300 K": 3.9, "600 K": 11, "900 K": 24}, "doping_at_that_power_factor_per_cm3": {"300 K": 2e+19, "600 K": 8e+20, "900 K": 9e+20}, "seebeck_coefficient_at_that_power_factor_microvolt_per_K": {"300 K": -138, "600 K": -51, "900 K": -73}, "with_a_coefficient_of_at_least_100_microvolt_per_K": {"highest_power_factor_over_relaxation_time_1e10_W_per_m_K2_s": {"600 K": 11, "900 K": 21}, "doping_at_that_power_factor_per_cm3": {"600 K": 7e+19, "900 K": 3e+20}, "seebeck_coefficient_at_that_power_factor_microvolt_per_K": {"600 K": -136, "900 K": -101}}, "gap_of_these_bands_eV": 0.83}, "structure": {"cell": {"a": 4.406, "b": 17.424, "c": 6.981}, "sites": [["Sr", "4a", 0, 0.1928, 0], ["Ca", "4a", 0, 0.0167, 0.2731], ["Zn", "4a", 0, 0.4113, 0.1219], ["Sb", "4a", 0, 0.165, 0.516], ["As", "4a", 0, 0.4427, 0.4902]], "relaxed_in": "r²SCAN+rVV10", "starting_structure": "a calculated one from the Open Quantum Materials Database"}, "ground_state": {"method": "r²SCAN+rVV10", "program": "dft", "energy_above_hull_meV_per_atom": 0, "magnetic_order": "none"}, "notes_on_the_results": {"notes": ["The bands are r²SCAN's, corrected by a fit to HSE06's own levels at 42 k-points. Near the edges the fit misses a point that is left out of it by about 2 meV, on average.", "The bands have a gap of 0.83 eV, against a gap of 0.63 eV in r²SCAN with spin–orbit coupling.", "Within 0.3 eV of their bottom, the conduction bands have minima at the zone-boundary point k = (0, 1, 0) (one valley). Here k is in the reciprocal axes of the conventional cell. Valleys with a barrier of under 15 meV between them count as one. Where two bands cross, the interpolation can make the crossing look like a valley.", "The sums count the calculated bands' states within 1.2 eV of the band edges, with BoltzTraP2's limit on the Fermi function's argument (fd._FD_XMAX) set to 60. For the second set, our script finds the mean squared velocity at each energy in bins of 0.005 meV, on up to eight randomly shifted k-meshes.", "BoltzTraP2 interpolated the bands from 407 k-points that symmetry leaves distinct, and misses further points near the edges by about 1 meV. The crystal's lattice planes lie up to 8.7 Å apart, so each k-point near a band edge was put on a line of 12 across the zone, at right angles to those planes. As a check, the sums were repeated with lines of half as many, and with a Fourier series that is smoother from one line to the next, each time with other random shifts. That changes the given tables of Seebeck coefficients and conductivities by 1% or less, with a coefficient's size taken as at least 86 μV/K and at most 500.", "The undoped crystal's own electrons and holes change the coefficient by 10 μV/K or more up to 10¹⁸ per cm³ at 900 K, and the second set's often at heavier doping and lower temperature too. Those values hang on the gap, and on giving electrons and holes the same relaxation time.", "The undoped values hang on the gap, and the coefficient above all on the assumption that electrons and holes have the same relaxation time. At 600 and 900 K the two sets disagree even in its sign, so the bands alone don't settle it. At 600 K they hold only for a perfect crystal, since a real one's defects can outnumber so few carriers. At 300 K so few carriers cross the gap that they aren't given.", "A null Seebeck coefficient at one doping is where the Fermi level would lie over 0.5 eV beyond the gap, which wasn't calculated.", "The highest power factor is sought among the dopings of 10¹⁷ to 10²¹ per cm³ that give the coefficient the carriers' own sign, and leave the Fermi level within 0.5 eV of the gap. At 600 and 900 K it is still rising at one of those limits. At 600 and 900 K its coefficient is under 100 μV/K in size, so the carriers' own conduction of heat would leave a poor thermoelectric."]}, "run_times": {"this_property": ["r²SCAN single point, 2 runs (10 atoms): 15 s (40 k-points) and 28 s (162 k-points) on 4 vCPUs (AMD EPYC).", "r²SCAN single point with band energies (10 atoms, 120 k-points, bands at 119 k-points): 20 s on 16 vCPUs (AMD EPYC).", "r²SCAN single point with band energies, 2 runs (10 atoms, 120 k-points): 27 s (bands at 17 k-points) and 29 s (bands at 15 k-points) on 4 vCPUs (AMD EPYC).", "r²SCAN+SOC single point with band energies, 5 runs (10 atoms, 80 k-points): from 28 s (bands at 12 k-points) to 2.3 min (bands at 85 k-points) on 16 vCPUs (Intel Xeon), summing to 5.2 min.", "Gaussian-process model of a hybrid's correction to the bands, 3 runs: 1 s each on 4 vCPUs (AMD EPYC), summing to 3 s.", "HSE06+SOC single point with band energies, 4 runs (10 atoms, 36 k-points, light settings): from 2.3 min (bands at 6 k-points) to 2.5 min (bands at 9 k-points) on 32 vCPUs (Intel Xeon), summing to 9.7 min.", "r²SCAN+SOC single point with band energies, 2 runs (10 atoms, 80 k-points, bands at 114 k-points): 71 to 79 s each on 16 vCPUs (Intel Xeon).", "BoltzTraP2, band interpolation and Boltzmann transport, 3 runs (10 atoms, 14 bands): from 12 s to 25 s (both of those: 407 irreducible k-points) on 4 vCPUs (AMD EPYC), summing to 58 s.", "BoltzTraP2, band interpolation and search for valleys (10 atoms, 14 bands, 185 irreducible k-points): 8 s on 4 vCPUs (AMD EPYC).", "Together these used 7.5 vCPU-hours."]}}